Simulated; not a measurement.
{"formula": "Sn2S3", "space_group": "Pnma", "property": "a calculation that gave no result", "of": {"calculation": "a search for hops in a learned potential", "settings": {"ion": "S", "by": "interstitial"}}, "method": {"name": "a search for hops in a learned potential, for the crystal as relaxed in r²SCAN+rVV10", "program": "UPET 0.3.1, and the DFT code"}, "caution": "The crystal's structure or ground state is in some doubt; see the notes after the results.", "structure": {"cell": {"a": 8.974, "b": 3.758, "c": 14.084}, "sites": [["Sn", "4c", 0.0213, 0.25, 0.1682], ["Sn", "4c", 0.163, 0.25, 0.5517], ["S", "4c", 0.0199, 0.25, 0.3935], ["S", "4c", 0.1633, 0.25, 0.996], ["S", "4c", 0.2844, 0.25, 0.7122]], "relaxed_in": "r²SCAN+rVV10", "starting_structure": "a measured one from the Crystallography Open Database"}, "ground_state": {"method": "r²SCAN+rVV10", "program": "dft", "energy_above_hull_meV_per_atom": 0, "magnetic_order": "none"}, "notes_on_the_results": {"notes": ["No barrier is given for interstitial S, since the learned potential PET-MAD lets the extra S bond to another, as a neutral atom would and an ion wouldn't, so it may have missed the ion's own hops. So DFT had no sound path to calculate. The search ran in the learned potential PET-MAD, in a supercell of 80 atoms that repeats every 11.7 Å, with the crystal's lattice held. The interstitial and its saddles were then relaxed again in a cell of 320 atoms (20.6 Å), whose energies are given. The potential has no notion of charge. The interstitial can rest in several forms. Form A is a pair of S atoms 2.02 Å apart that share one S3 site. Form B, which is 0.06 eV higher, is at (0.18, 0.25, 0.88), with 2 Sn at 2.81 Å, 1 S at 2.01 Å and 1 more S at 2.77 Å. Form C, which is 0.11 eV higher, is at (0.21, 0.25, 0.82), with 2 Sn at 2.91 Å, 1 S at 2.01 Å and 1 more S at 2.77 Å. Form D, which is 0.15 eV higher, is a pair of S atoms 2.00 Å apart that share one S2 site. Form E, which is 0.23 eV higher, is a pair of S atoms 1.99 Å apart that share one S1 site. Form F, which is 0.13 eV higher, is at (0.17, 0.06, 0.82), with 1 Sn at 2.53 Å and 1 S at 2.05 Å. Form G, which is 0.34 eV higher, is a pair of S atoms 2.01 Å apart that share one S3 site. Form H, which is 0.32 eV higher, is a pair of S atoms 1.99 Å apart that share one S2 site. Energies are counted from the interstitial's lowest form. The interstitial's lowest hops are one from form B to form C, of 0.96 Å along ⟨102⟩, with its saddle at 0.27 eV; one from form A to form G, in which 2 atoms move together, by 1.43 and 0.85 Å, at 0.43 eV; one from form F to form F, of 2.34 Å along b, at 0.48 eV; one from form H to form H, in which 3 atoms move, but not in step, by 1.79, 0.90 and 0.90 Å, at 0.53 eV; one from form E to form E, in which 3 atoms move together, by 1.79, 0.86 and 0.86 Å, at 0.56 eV. Of 40 candidate hops, 21 were followed to a saddle. The search dropped 10 of the 40 beforehand, for lying over about 5 eV halfway or for sliding to another resting place. As the potential relaxes them, without DFT, the hops that it followed to a saddle cross the crystal along b at 0.53 eV, which fails a check and may be far off. That figure doesn't count as a value. Every barrier, place, length and energy here, but the perfect crystal's, comes from structures that the learned potential relaxed and DFT didn't. The potential's own figures are also in doubt, since the interstitial's forms shift against each other by 0.19 eV between supercells of 80 and 320 atoms. Within one search, any second potential only recalculates the energies, with no atom moved, and its figures aren't given here.", "The remaining notes are on the crystal's structure and ground state.", "At its size, the gap in r²SCAN+rVV10 is typically 20 to 40% too narrow, by our tests, and can be under half the real one."]}, "run_times": {"this_calculation": ["The learned potential PET-MAD, relaxations and nudged elastic bands for an interstitial's hops, then single points of the smaller cell in PET-OMat (81 atoms, at least 21 paths, minima and saddles relaxed again with 321 atoms): 2.3 h on 16 vCPUs (AMD EPYC)."]}}